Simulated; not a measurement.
{"formula": "MgGa2TeO6", "space_group": "C2/c", "property": "surface energy and band edges", "of": {"face": "(1 1 0)", "termination": "O, with Ga at 0.11 Å and O at 0.33 Å beneath it as cut"}, "method": {"name": "r²SCAN on a slab, with HSE06 for the band edges that are marked so", "program": "dft", "known_error": "In our tests on ten faces, ionisation energies were on average 0.4 eV off in HSE06 and 0.8 in r²SCAN, and up to 1.1 and 1.7 too low (MgO), and seven faces' affinities 0.3 and 0.4 eV off on average, and up to 0.9 and 1.2; the surface energy is untested."}, "notes": ["The cut breaks 5.5 Ga–O (1.84 Å) bonds per nm², for the two new faces together.", "The slab is bare and stoichiometric. A learned potential (PET-OMat) chose its cut and starting positions, from which r²SCAN relaxed it, with its middle held. A reconstruction may have been missed.", "The values leave out spin–orbit coupling.", "The remaining notes are on the crystal's structure and ground state.", "The gap in r²SCAN is typically 20 to 30% too narrow, by our tests."], "caution": "Some of these results are doubtful; see the notes after them.", "values": {"surface_energy_J_per_m2": 0.94, "ionisation_energy_eV": 7.35, "electron_affinity_eV": 3.9, "ionisation_energy_hse06_eV": 7.89, "electron_affinity_hse06_eV": 3.63, "gap_at_face_eV": 3.45, "tensile_surface_stress_averaged_over_directions_N_per_m": -1.5, "outer_atoms_move_out_from_slab_middle_A": {"O": -0.16}}, "structure": {"cell": {"a": 10.369, "b": 8.609, "c": 5.509, "beta": 103.03}, "sites": [["Mg", "4e", 0, 0.0926, 0.25], ["Ga", "8f", 0.2126, 0.4009, 0.2628], ["Te", "4e", 0, 0.7174, 0.25], ["O", "8f", 0.0994, 0.1075, 0.6406], ["O", "8f", 0.1173, 0.2358, 0.1021], ["O", "8f", 0.1658, 0.4303, 0.559]], "relaxed_in": "r²SCAN", "starting_structure": "a calculated one from the Alexandria database", "slab": {"atoms": 60, "thickness_A": 19.7, "surface_cell": {"a": 5.51, "b": 6.74, "gamma": 80.0}}}, "ground_state": {"method": "r²SCAN", "program": "dft", "energy_above_hull_meV_per_atom": 57, "magnetic_order": "none"}, "notes_on_the_results": {"notes": ["Relaxing moves Ga atoms by up to 1.1 Å, so the values are of a face that has rearranged, and may no longer end as it was cut.", "The surface stress isn't converged with thickness: a thinner slab gives -2.1 N/m."]}, "run_times": {"this_property": ["The learned potential PET-OMat, first guess at the structure, which DFT may not use (20 atoms): 10 s on 4 vCPUs (AMD EPYC).", "The learned potential PET-OMat, screening and relaxations of candidate slabs, 5 runs: from 93 s (at most 128 atoms, 1 face) to 9.5 min (at most 128 atoms, 14 faces) on 16 vCPUs, summing to 21 min.", "r²SCAN relaxation in a fixed cell, 6 runs (cell with vacuum): from 14 s (40 atoms, 9 k-points, 7 steps) to 79 s (60 atoms, 9 k-points, 7 steps) on 16 vCPUs, summing to 3.6 min.", "r²SCAN single point, 8 runs (cell with vacuum): from 10 s (60 atoms, 6 k-points) to 26 s (40 atoms, 12 k-points) on 16 vCPUs, summing to 2.3 min.", "r²SCAN single point, 4 runs: from 15 s (20 atoms, 48 k-points) to 27 s (20 atoms, 60 k-points) on 4 vCPUs (Intel Xeon), summing to 91 s.", "r²SCAN single point with band energies, 3 runs (cell with vacuum): from 44 s (80 atoms, 12 k-points, bands at 22 k-points) to 77 s (100 atoms, 9 k-points, bands at 20 k-points) on 16 vCPUs, summing to 3.0 min.", "r²SCAN single point with band energies, 2 runs (20 atoms, bands at 1 k-point): 15 s (30 k-points) and 18 s (36 k-points) on 4 vCPUs (Intel Xeon).", "HSE06 single point with band energies (20 atoms, 30 k-points, bands at 2 k-points): 12 s on 16 vCPUs (AMD EPYC).", "HSE06 single point, 3 runs (cell with vacuum): from 31 s (40 atoms, 6 k-points) to 2.8 min (60 atoms, 6 k-points) on 16 vCPUs, summing to 5.0 min.", "Together these used 9.4 vCPU-hours.", "These runs were for 3 cuts of its faces together."]}}